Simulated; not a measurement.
{"formula": "GeVO4", "space_group": "Cmmm", "property": "Raman spectrum", "method": {"name": "harmonic modes at Γ, from force constants by displacements in r²SCAN+U", "program": "The DFT code, with our own scripts for the modes and their symmetries", "known_error": "In our tests on 11 magnets with a gap, ten of them with a U, half of 62 measured Raman lines were met within 1.2%, and nine in ten within 3.8%."}, "notes": ["Only a few kinds of bond are examined in naming a mode's motion, so it may also stretch others.", "Scattering by magnons is left out.", "The remaining notes are on the crystal's structure and ground state.", "r²SCAN+U can choose the wrong magnetic order, or give one to a crystal that really has none.", "A U can give moments to a compound with one d electron that really has none, as it does the metal SrVO₃, and VO₂, whose ions really pair."], "values": {"lines_allowed_by_symmetry": 6, "strongest_line_cm-1": null, "strongest_line_percent_of_area": null, "strongest_line_efficiency_1e-9_per_cm_per_sr": null, "total_efficiency_1e-9_per_cm_per_sr": null, "lines": [{"frequency_cm-1": 163, "symmetry": "B1g", "kinetic_energy_and_motion": "O 100%"}, {"frequency_cm-1": 474, "symmetry": "B1g", "kinetic_energy_and_motion": "O 100%"}, {"frequency_cm-1": 475, "symmetry": "B3g", "kinetic_energy_and_motion": "O 100%; stretches Ge–O"}, {"frequency_cm-1": 526, "symmetry": "B2g", "kinetic_energy_and_motion": "O 100%; stretches V–O"}, {"frequency_cm-1": 610, "symmetry": "Ag", "kinetic_energy_and_motion": "O 100%; stretches Ge–O and V–O"}, {"frequency_cm-1": 829, "symmetry": "Ag", "kinetic_energy_and_motion": "O 100%; stretches Ge–O and V–O"}], "optical_modes_by_where_symmetry_allows_them": {"Raman": "2Ag + 2B1g + B2g + B3g", "infrared": "3B1u + 3B2u + 3B3u"}}, "structure": {"cell": {"a": 6.269, "b": 6.276, "c": 2.913}, "sites": [["Ge", "2a", 0, 0, 0], ["V", "2c", 0.5, 0, 0.5], ["O", "4g", 0.2986, 0, 0], ["O", "4j", 0, 0.1958, 0.5]], "relaxed_in": "r²SCAN+U (U = 1 eV on V)", "starting_structure": "a calculated one from the Open Quantum Materials Database"}, "ground_state": {"method": "r²SCAN+U", "program": "dft", "energy_above_hull_meV_per_atom": 6, "magnetic_order": "antiferromagnetic"}, "notes_on_the_results": {"notes": ["The lines' areas aren't calculated. The DFT code gives a magnet's only in a GGA, and in PBEsol without a U this one has no gap, or almost none.", "A separate calculation of its harmonic spectrum, by frozen waves, found no imaginary mode at its own wavevectors."]}, "run_times": {"this_property": ["r²SCAN+U finite-difference Γ-point phonons with their ground state (12 atoms, 192 k-points, spin-polarised): 86 s on 16 vCPUs (AMD EPYC).", "PBEsol single point (12 atoms, 72 k-points, spin-polarised): 7 s on 4 vCPUs (AMD EPYC).", "Together these used 23 vCPU-minutes."]}}